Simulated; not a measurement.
{"formula": "La4PdGe", "space_group": "Pmmn", "property": "Bader charges", "method": {"name": "r²SCAN, with Bader's analysis of the density", "program": "our DFT code", "known_error": "In our tests on over 100 crystals, our DFT code's and VASP's mean charges of an element differed by 0.01 e in the median, and by about 0.3 e at most, in perchlorates, where our DFT code's match a calculation with all the electrons."}, "notes": ["Sites are numbered by element in the order of the structure's list, and are given only where an element's atoms differ by 0.05 e or more.", "A Bader charge is not an oxidation state: in a salt it's usually smaller, and in an alloy it also counts how the atoms share the space.", "Our own script averages the atoms' charges, and gives any maximum of the density on a bond between two like atoms of a non-metal or metalloid to those atoms.", "Electrons between the atoms, as in an electride, count as an atom's unless the density has a maximum there."], "values": {"mean_charges_e": {"La": 0.9, "Pd": -1.8, "Ge": -1.8}, "charges_of_unlike_sites_e": {"La1": 0.88, "La2": 1.15, "La3": 0.79}, "mean_basin_volumes_Å3": {"La": 25.9, "Pd": 33.3, "Ge": 31.7}}, "structure": {"origin_choice": 2, "cell": {"a": 5.192, "b": 7.192, "c": 9.039}, "sites": [["La", "2a", 0.25, 0.25, 0.1176], ["La", "2b", 0.25, 0.75, 0.4441], ["La", "4e", 0.25, 0.0257, 0.783], ["Pd", "2a", 0.25, 0.25, 0.4316], ["Ge", "2b", 0.25, 0.75, 0.0888]], "relaxed_in": "r²SCAN", "starting_structure": "a calculated one from the Alexandria database"}, "ground_state": {"method": "r²SCAN", "program": "our DFT code", "energy_above_hull_meV_per_atom": 104, "magnetic_order": "none"}, "notes_on_the_results": {"notes": ["The remaining notes are on the crystal's structure and ground state.", "The crystal's relaxation began in space group P2_1/m with 12 atoms in the primitive cell, and ended within 0.03 Å of the higher symmetry of space group Pmmn."]}, "run_times": {"this_property": ["Our DFT code, r²SCAN single point with Bader charges (12 atoms, 280 k-points): 33 s on 16 vCPUs (Intel Xeon)."]}}